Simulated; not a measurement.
{"formula": "Pm2MgTiO6", "space_group": "P2_1/c", "property": "relaxed structure and formation energy", "method": {"name": "r²SCAN", "program": "our DFT code", "known_error": "On compounds of trivalent lanthanides with 4f in the core in our tests, it missed measured volumes by 1.5% and five formation enthalpies by 0.1 eV per atom on average. Its competing phases and elements may have used any of our builds. Put on one zero, their energies agreed within 0.13 meV per atom in nine of ten, but about one magnetic run in fifty ended in another state."}, "notes": ["A learned potential took the relaxation's first steps, and DFT finished it. No distortion of lower symmetry was looked for, except any that an order of spins or orbitals brings, so the crystal may be unstable against one.", "The hull is built from a list of measured and predicted phases of these elements, in the same method. Most of those were relaxed by a learned potential and then loosely by DFT, which in a few left the potential's cell as it was.", "The density takes Pm's mass number as 145.", "A label such as O1 counts that element's sites, in the structure's order.", "Our list of phases has no other structure of this formula, so none was compared.", "Pm is calculated as trivalent, with its 4f electrons held in the core, so their moment and levels are left out. Its PAW file is pslibrary's, regenerated with an added f projector that was set by agreement with VASP.", "Holding 4f in the core leaves false steps in formation energy from one lanthanide to the next. In our tests against measurement, and relative to La₂O₃, the sesquioxides in plain r²SCAN are bound too weakly by 0.4 eV for each Pr, 0.25 for Nd and 0.1 for Sm, and too strongly by up to 0.1 for Tb to Er and 0.2 for Tm. Gd's and Lu's, with 4f in the valence, are 0.15 and 0.2 too weak on that scale. The steps are smaller in alloys. The energy above the hull mostly cancels these steps. A frozen 4f shell overstates the lanthanides' contraction. In our r²SCAN tests against measured cells, insulators' volumes were typically 2% too large with Pr or Nd and 1 to 2% too small with Dy to Tm, against 0.5% too large with Y, La or Lu.", "Promethium has no stable isotope, so this crystal is radioactive.", "The gap in r²SCAN is usually too narrow, but the 4f levels that are left out, above all Pr's and Tb's, can really lie inside a wide gap, and make the real one narrower still."], "values": {"formation_energy_eV_per_atom": -3.542, "energy_above_hull_meV_per_atom": 0, "band_gap_eV": 3.83, "gap_is_direct": false, "least_direct_gap_eV": 3.89, "density_g_per_cm3": 6.45, "volume_Å3_per_atom": 11.8, "magnetic_order_without_4f_moments": "none", "dimensions_of_bonding": 3, "is_polar": false, "nearest_neighbours_Å": {"Ti–O": 1.95, "Mg–O": 2.06, "Pm–O": 2.33}, "neighbours": {"Pm": "8 O at 2.33 to 2.74 Å [1 more O at 3.18 Å]", "Mg": "6 O (2 at 2.06, 2 at 2.07 and 2 at 2.08 Å) [MgO₆ octahedron]", "Ti": "6 O (2 at 1.95, 2 at 1.96 and 2 at 1.98 Å) [TiO₆ octahedron]", "O1": "1 Ti at 1.95 Å, 1 Mg at 2.08 Å and 3 Pm (1 at 2.36, 1 at 2.58 and 1 at 2.72 Å)", "O2": "1 Ti at 1.98 Å, 1 Mg at 2.07 Å and 3 Pm (1 at 2.37, 1 at 2.56 and 1 at 2.74 Å)", "O3": "1 Ti at 1.96 Å, 1 Mg at 2.06 Å and 2 Pm at 2.33 and 2.41 Å"}, "shortest_distances_of_other_pairs_Å": {"Pm–Mg": 3.16, "Pm–Ti": 3.16, "Pm–Pm": 3.8, "Mg–Ti": 3.87}, "lowest_mixture_of_other_formulas": [{"formula": "Pm2TiO5", "space_group": "Pnma", "share_of_atoms": 0.8, "formation_energy_eV_per_atom": -3.658, "structure_is_by_analogy": true}, {"formula": "MgO", "space_group": "Fm-3m", "share_of_atoms": 0.2, "formation_energy_eV_per_atom": -2.973, "structure_is_from": "the Materials Project"}], "energy_above_that_mixture_meV_per_atom": -21}, "structure": {"cell": {"a": 5.424, "b": 5.615, "c": 9.452, "beta": 124.96}, "sites": [["Pm", "4e", 0.2359, 0.0555, 0.7491], ["Mg", "2a", 0, 0, 0], ["Ti", "2d", 0.5, 0, 0.5], ["O", "4e", 0.1629, 0.1966, 0.4524], ["O", "4e", 0.2536, 0.7112, 0.4491], ["O", "4e", 0.3498, 0.0286, 0.2566]], "relaxed_in": "r²SCAN", "before_relaxation": {"source": "a calculated one from the Alexandria database", "space_group": "P2_1/c", "cell": {"a": 5.457, "b": 5.674, "c": 9.52, "beta": 124.91}, "sites": [["Pm", "4e", 0.2347, 0.0581, 0.749], ["Mg", "2a", 0, 0, 0], ["Ti", "2d", 0.5, 0, 0.5], ["O", "4e", 0.1594, 0.1946, 0.4505], ["O", "4e", 0.2531, 0.7098, 0.4464], ["O", "4e", 0.3548, 0.0321, 0.257]]}}, "notes_on_the_results": {"notes": ["Through its 8 O, Pm shares faces with 1 Mg and 1 Ti, edges with 4 Pm, 2 Mg and 2 Ti, and corners with 6 Pm, 1 Mg and 1 Ti. Through its 6 O, Mg shares faces with 2 Pm, edges with 4 Pm, and corners with 2 Pm and 6 Ti. Through its 6 O, Ti shares faces with 2 Pm, edges with 4 Pm, and corners with 2 Pm and 6 Mg.", "The formation energy is relative to double hcp Pm, hcp Mg, ω-Ti (lower in r²SCAN than its usual form) and O₂ molecules.", "No moments survive from a start with parallel spins.", "The band gap is indirect, from Γ to the zone-boundary point k = (0.5, 0, 0). The least direct gap lies at Γ. Here k is in the reciprocal axes of the conventional cell."]}, "run_times": {"relaxation_and_ground_state": ["The learned potential PET-OMat, first guess at the structure, which DFT may not use (20 atoms): 8 s on 4 vCPUs (Intel Xeon).", "Our DFT code, r²SCAN single point (20 atoms, 36 k-points, spin-polarised): 28 s on 4 vCPUs (Intel Xeon).", "Our DFT code, r²SCAN single point (20 atoms, 168 k-points): 12 s on 16 vCPUs (Intel Xeon).", "Our DFT code, r²SCAN relaxation (20 atoms, 36 k-points, 5 steps): 10 s on 16 vCPUs (Intel Xeon).", "Our DFT code, r²SCAN single point with band energies (20 atoms, 36 k-points, bands at 99 k-points): 14 s on 16 vCPUs (Intel Xeon).", "Our DFT code, r²SCAN single point with band energies (20 atoms, 36 k-points, bands at 32 k-points): 23 s on 4 vCPUs (Intel Xeon).", "Together these used 14 vCPU-minutes."]}}